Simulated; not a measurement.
{"formula": "Ba7AgSb2O2", "space_group": "I4/mmm", "property": "orbital make-up of the electronic states", "method": {"name": "r²SCAN+rVV10, with Löwdin's projections of the states", "program": "our DFT code", "known_error": "In our tests on 61 crystals, our DFT code and VASP agreed within 0.05 eV on a centre and 1 point on a share nine times in ten, but another choice of orbitals often changes a share by 10 to 60% of itself, and typically moves a centre by 0.1 eV, or by 0.3 for an early metal's d and 0.7 for a metal's p."}, "notes": ["Our DFT code projects the states on free atoms' orbitals, made orthogonal by Löwdin's method, and our own script averages over energy, so counts and shares are approximate.", "A shell's centre is the mean energy of the middle 80% of its filled states, over all its element's atoms, and its marks are the means around their 10% and 90% points. Its count includes its share of the bonds, so a formally empty shell has one too.", "What a shell has below the lowest energy that is counted, as in the 2s bands of N, O and F, is left out, so its count can be short.", "Energies are from the Fermi level, and states are counted down to −12 eV, or −17 for Ba 5p and Sb 5s. A shell may have gaps between its marks, so its centre is a mean and needn't be a level. Weight in a distant band can pull a mark far out, and the centre too.", "Densities of states are of both spins, and are converged to about 5%, except beside narrow peaks and in dips. Those at the Fermi level are averaged over about 0.1 eV, so beside a steep edge they take in its tail.", "The rest of the states lies in shells that aren't named, such as most elements' outer s, or in no orbital, as between the atoms. Most metals' empty p shells aren't projected on, so their neighbours' counts and shares take in part of that weight.", "The empty d shell of Ba is projected on for the shares, and not for the counts.", "The d shell of Ba is wide enough to take in part of the neighbours' states, so its weight at the Fermi level can be too high.", "These states are calculated without spin–orbit coupling, which would split Ba 5p and Sb 5p.", "The remaining notes are on the crystal's structure and ground state.", "r²SCAN+rVV10 can give a metal moments that are too large, or that the real one lacks, and can choose the wrong order."], "caution": "The crystal's structure or ground state is in some doubt; see the notes after the results.", "structure": {"cell": {"a": 5.314, "c": 29.041}, "sites": [["Ba", "2a", 0, 0, 0], ["Ba", "4e", 0, 0, 0.2007], ["Ba", "8g", 0, 0.5, 0.096], ["Ag", "2b", 0, 0, 0.5], ["Sb", "4e", 0, 0, 0.3209], ["O", "4e", 0, 0, 0.096]], "relaxed_in": "r²SCAN+rVV10", "starting_structure": "a calculated one from the Alexandria database"}, "values": {"filled_shells": {"Ba 5p": {"electrons_per_atom": 5.9, "centre_eV": -14.51, "lower_mark_eV": -15.0, "upper_mark_eV": -13.9}, "Ag 4d": {"electrons_per_atom": 9.9, "centre_eV": -4.45, "lower_mark_eV": -4.5, "upper_mark_eV": -4.4}, "Sb 5s": {"electrons_per_atom": 1.8, "centre_eV": -9.01, "lower_mark_eV": -9.1, "upper_mark_eV": -8.9}, "Sb 5p": {"electrons_per_atom": 4.8, "centre_eV": -2.21, "lower_mark_eV": -2.8, "upper_mark_eV": -1.9}, "O 2p": {"electrons_per_atom": 5.3, "centre_eV": -4.08, "lower_mark_eV": -4.7, "upper_mark_eV": -3.3}}, "states_at_the_fermi_level_per_eV_per_atom": 0.16, "mean_states_per_eV_per_atom_in_ranges_from_the_fermi_level": {"−1.5 to 0 eV": 0.17, "−0.3 to 0 eV": 0.18, "0 to 0.3 eV": 0.36, "0 to 1.5 eV": 0.79}, "shares_at_the_fermi_level_percent": {"Ba 5d": 84, "Sb 5p": 2, "Ag 4d": 1, "the rest": 12}, "states_at_the_fermi_level_per_eV_per_atom_of_its_element": {"Ba 5d": 0.23, "Ag 4d": 0.017, "Sb 5s": 0.002, "Sb 5p": 0.021, "O 2p": 0.003}}, "ground_state": {"method": "r²SCAN+rVV10", "program": "our DFT code", "energy_above_hull_meV_per_atom": 41, "magnetic_order": "antiferromagnetic"}, "notes_on_the_results": {"notes": ["Within 1.5 eV of the Fermi level the density of states, per eV and atom and averaged over about 0.1 eV, is highest (1.04) at +1.30 eV. Unaveraged, it is under 0.002, as in a gap or a very light band, from about −1.68 to −1.08 eV.", "The remaining notes are on the crystal's structure and ground state.", "In its magnetic order, a distortion strains the crystal by up to 0.4% and shifts atoms by up to 0.03 Å, which is averaged out in the structure that is given.", "The ground state's bands, in r²SCAN+rVV10, touch or overlap only slightly, and that functional can close a real gap."]}, "run_times": {"this_property": ["Our DFT code, r²SCAN+rVV10 single point with density of states, 2 runs (24 atoms, 196 k-points, 1,183-point k-mesh for the density of states, spin-polarised): 13 to 16 min each on 16 vCPUs (Intel Xeon).", "Of these, the runs added for the analysis of the shells (methods run: r²SCAN+rVV10) used 4.4 vCPU-hours.", "Of these, the runs added for the analysis of the Fermi level (methods run: r²SCAN+rVV10) used 3.5 vCPU-hours.", "A calculation may also rest on runs that weren't added for it."]}}